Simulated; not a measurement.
{"formula": "MnHfBr6", "space_group": "P-31c", "property": "electric field gradients and quadrupole couplings", "method": {"name": "r²SCAN+U+rVV10 (U = 1.7 eV on Mn)", "program": "dft", "known_error": "In our tests on 74 crystals, none a known magnet or with a U, 83 quadrupole couplings lay typically 10% from the measured ones, but small ones can be far off, and in four salts with nearly degenerate d orbitals Fe's Mössbauer splittings were mostly 1.6 to 3 times too large."}, "notes": ["The gradients are for atoms at rest. Vzz is the tensor's principal value of largest size. A coupling is the size of eQVzz/h, for the isotope's tabulated quadrupole moment Q (Stone, IAEA, INDC(NDS)-0833, 2021).", "Spin–orbit coupling is left out, which can move the gradients at and beside Hf. In our tests it moved some heavy elements' by next to nothing, and Bi's in Bi₂Se₃ by over half.", "The gradients are those of the magnetic state, whose order, uneven filling of the orbitals or slight distortion can give a site a gradient or an asymmetry that the structure's symmetry forbids. Where it makes a site's atoms differ, the largest is given. An NQR line leaves out the hyperfine field of that order, which would split it.", "The remaining notes are on the crystal's structure and ground state.", "In our tests on five chlorides and bromides, the gap in r²SCAN with a U was up to 1.5 eV too narrow.", "r²SCAN+U+rVV10 can choose the wrong magnetic order, or give one to a crystal that really has none."], "values": {"sites": {"Mn": {"Vzz_1e21_V_per_m2": 0.129, "asymmetry": 0.0, "isotope": "55Mn", "quadrupole_coupling_size_MHz": 1.03, "highest_NQR_line_MHz": 0.309}, "Hf": {"Vzz_1e21_V_per_m2": -0.69, "asymmetry": 0.0, "isotope": "177Hf", "quadrupole_coupling_size_MHz": 56.1, "highest_NQR_line_MHz": 12.0}, "Br": {"Vzz_1e21_V_per_m2": -14.2, "asymmetry": 0.52, "Vzz_axis": "at 89° to its shortest bond (to Hf)", "isotope": "79Br", "quadrupole_coupling_size_MHz": 106, "highest_NQR_line_MHz": 55.3}}}, "structure": {"cell": {"a": 6.648, "c": 12.437}, "sites": [["Mn", "2a", 0, 0, 0.25], ["Hf", "2c", "1/3", "2/3", 0.25], ["Br", "12i", 0.0189, 0.3418, 0.1277]], "relaxed_in": "r²SCAN+U+rVV10 (U = 1.7 eV on Mn)", "starting_structure": "a calculated one, made by putting other elements into a structure from the Materials Project or the Crystallography Open Database and relaxing it with the learned potential PET-OMat"}, "ground_state": {"method": "r²SCAN+U+rVV10", "program": "dft", "energy_above_hull_meV_per_atom": 0, "magnetic_order": "antiferromagnetic"}, "notes_on_the_results": {"notes": ["By Löwdin's projections, Br's p orbital along the axis of Vzz holds 1.87 electrons, and the two across it 1.76 each on average. These counts move charge from anions to cations, so they compare only between sites with like neighbours, and to about 0.03 electron. In our tests an imbalance of under 0.2 electron followed the gradient poorly."]}, "run_times": {"this_property": ["r²SCAN+U+rVV10 single point with electric field gradients (16 atoms, 108 k-points, spin-polarised): 33 s on 16 vCPUs (AMD EPYC).", "r²SCAN+U+rVV10 single point (16 atoms, 108 k-points, spin-polarised): 42 s on 16 vCPUs (AMD EPYC).", "Together these used 20 vCPU-minutes."]}}